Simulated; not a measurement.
{"formula": "MgVRu2", "space_group": "P4/mmm", "property": "Bader charges", "method": {"name": "r²SCAN, with Bader's analysis of the density", "program": "our DFT code", "known_error": "In our tests on over 100 crystals, our DFT code's and VASP's mean charges of an element differed by 0.01 e in the median, and by about 0.3 e at most, in perchlorates, where our DFT code's match a calculation with all the electrons."}, "notes": ["A Bader charge is not an oxidation state: in a salt it's usually smaller, and in an alloy it also counts how the atoms share the space.", "Our own script averages the atoms' charges, and gives any maximum of the density on a bond between two like atoms of a non-metal or metalloid to those atoms.", "Electrons between the atoms, as in an electride, count as an atom's unless the density has a maximum there."], "values": {"mean_charges_e": {"Mg": 1.57, "V": 1.17, "Ru": -1.37}, "mean_basin_volumes_Å3": {"Mg": 5.1, "V": 9.1, "Ru": 21.1}}, "structure": {"cell": {"a": 2.998, "c": 6.261}, "sites": [["Mg", "1a", 0, 0, 0], ["V", "1b", 0, 0, 0.5], ["Ru", "2h", 0.5, 0.5, 0.2733]], "relaxed_in": "r²SCAN", "starting_structure": "a calculated one from the Alexandria database"}, "ground_state": {"method": "r²SCAN", "program": "our DFT code", "energy_above_hull_meV_per_atom": 27, "magnetic_order": "none"}, "run_times": {"this_property": ["Our DFT code, r²SCAN single point with Bader charges (4 atoms, 3,584 k-points): 27 s on 4 vCPUs (Intel Xeon)."]}}